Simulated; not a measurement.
{"formula": "Ba2Ag3Zn2", "space_group": "C2/m", "property": "Bader charges", "method": {"name": "r²SCAN, with Bader's analysis of the density", "program": "our DFT code", "known_error": "In our tests on over 100 crystals, our DFT code's and VASP's mean charges of an element differed by 0.01 e in the median, and by about 0.3 e at most, in perchlorates, where our DFT code's match a calculation with all the electrons."}, "notes": ["A Bader charge is not an oxidation state: in a salt it's usually smaller, and in an alloy it also counts how the atoms share the space.", "Our own script averages the atoms' charges, and gives any maximum of the density on a bond between two like atoms of a non-metal or metalloid to those atoms.", "Electrons between the atoms, as in an electride, count as an atom's unless the density has a maximum there."], "values": {"mean_charges_e": {"Ba": 1.18, "Ag": -0.6, "Zn": -0.28}, "mean_basin_volumes_Å3": {"Ba": 29.0, "Ag": 27.0, "Zn": 23.8}}, "structure": {"cell": {"a": 11.001, "b": 4.9, "c": 7.157, "beta": 104.46}, "sites": [["Ba", "4i", 0.3651, 0, 0.2114], ["Ag", "2a", 0, 0, 0], ["Ag", "4i", 0.0997, 0, 0.3989], ["Zn", "4i", 0.3188, 0, 0.6733]], "relaxed_in": "r²SCAN", "starting_structure": "a calculated one from the Alexandria database"}, "ground_state": {"method": "r²SCAN", "program": "our DFT code", "energy_above_hull_meV_per_atom": 112, "magnetic_order": "none"}, "run_times": {"this_property": ["Our DFT code, r²SCAN single point with Bader charges (7 atoms, 480 k-points): 18 s on 16 vCPUs (Intel Xeon)."]}}